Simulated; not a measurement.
{"formula": "Ba3ZnIn3", "space_group": "C2/m", "property": "Bader charges", "method": {"name": "r²SCAN, with Bader's analysis of the density", "program": "our DFT code", "known_error": "In our tests on over 100 crystals, our DFT code's and VASP's mean charges of an element differed by 0.01 e in the median, and by about 0.3 e at most, in perchlorates, where our DFT code's match a calculation with all the electrons."}, "notes": ["Sites are numbered by element in the order of the structure's list, and are given only where an element's atoms differ by 0.05 e or more.", "A Bader charge is not an oxidation state: in a salt it's usually smaller, and in an alloy it also counts how the atoms share the space.", "Our own script averages the atoms' charges, and gives any maximum of the density on a bond between two like atoms of a non-metal or metalloid to those atoms.", "Electrons between the atoms, as in an electride, count as an atom's unless the density has a maximum there."], "structure": {"cell": {"a": 13.28, "b": 4.578, "c": 17.386, "beta": 107}, "sites": [["Ba", "4i", 0.0035, 0, 0.3911], ["Ba", "4i", 0.1163, 0, 0.9214], ["Ba", "4i", 0.2361, 0, 0.2378], ["Zn", "4i", 0.3019, 0, 0.6193], ["In", "4i", 0.3058, 0, 0.4615], ["In", "4i", 0.4025, 0, 0.921], ["In", "4i", 0.4756, 0, 0.7654]], "relaxed_in": "r²SCAN", "starting_structure": "a calculated one from the Alexandria database"}, "values": {"mean_charges_e": {"Ba": 1.14, "Zn": -0.55, "In": -0.96}, "charges_of_unlike_sites_e": {"In1": -0.66, "In2": -1.12, "In3": -1.11}, "mean_basin_volumes_Å3": {"Ba": 33.1, "Zn": 25.9, "In": 42.5}}, "ground_state": {"method": "r²SCAN", "program": "our DFT code", "energy_above_hull_meV_per_atom": 40, "magnetic_order": "none"}, "run_times": {"this_property": ["Our DFT code, r²SCAN single point with Bader charges (14 atoms, 216 k-points): 25 s on 16 vCPUs (AMD EPYC)."]}}